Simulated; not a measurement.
{"formula": "MnGa2F6", "space_group": "C2/c", "property": "band gap", "method": {"name": "HSE06, without phonons or spin–orbit coupling", "program": "dft", "known_error": "We have no test on such salts of divalent manganese, and in our tests on ten ionic halides without moments, to which it gave 4 to 6 eV, HSE06 was 1.1 to 2.6 eV narrower than the measured band gap."}, "notes": ["Whether the gap is direct is judged in the zone of the magnetic cell, which is twice as large as the crystal's primitive cell and folds its bands.", "Excitations within a partly filled d shell can absorb light far below this gap.", "The remaining notes are on the crystal's structure and ground state.", "r²SCAN+U can choose the wrong magnetic order, or give one to a crystal that really has none."], "structure": {"cell": {"a": 10.929, "b": 7.982, "c": 6.862, "beta": 116.13}, "sites": [["Mn", "4e", 0, 0.2355, 0.25], ["Ga", "8f", 0.2125, 0.1708, 0.8358], ["F", "8f", 0.0713, 0.2527, 0.5903], ["F", "8f", 0.1428, 0.0415, 0.3032], ["F", "8f", 0.1608, 0.3851, 0.2614]], "relaxed_in": "r²SCAN+U (U = 1.7 eV on Mn)", "starting_structure": "a calculated one from the Alexandria database"}, "values": {"band_gap_eV": 5.38, "gap_type": "direct", "least_direct_gap_eV": 5.38, "sizes_of_the_largest_moments_within_atomic_spheres_μB": {"Mn": 4.27}}, "ground_state": {"method": "r²SCAN+U", "program": "dft", "energy_above_hull_meV_per_atom": 30, "band_gap_eV": 4.31, "magnetic_order": "antiferromagnetic"}, "run_times": {"this_property": ["HSE06 single point with band energies (36 atoms, 12 k-points, bands at 7 k-points, spin-polarised): 2.6 min on 16 vCPUs (Intel Xeon)."]}}